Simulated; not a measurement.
{"formula": "K3Tl3MgBr8", "space_group": "R-3m", "property": "effective masses", "method": {"name": "r²SCAN+rVV10 without spin–orbit coupling or phonons, as the bare bands' conductivity masses, averaged over each edge's carriers at 300 K", "program": "The DFT code and BoltzTraP2 26.3.1", "known_error": "Without spin–orbit coupling, masses in compounds of Tl, Pb, Bi, Po or At can be far off, and in our tests on two lead chalcogenides were about four times the measured ones or more."}, "notes": ["A carrier's mass is the harmonic mean over directions.", "The distance to the next band is the least at one k-point, among the states within 0.1 eV of the edge.", "Spin–orbit coupling on its heavy atoms can change the masses markedly.", "Coordinates of k are in the reciprocal axes of the conventional cell.", "The remaining notes are on the crystal's structure and ground state.", "Without spin–orbit coupling, the gap in r²SCAN+rVV10 of a halide of Tl or Pb is typically about 10% too narrow.", "With spin–orbit coupling a gap in r²SCAN+rVV10 is usually too narrow, so it needn't be nearer the real one than the gap without."], "values": {"electron_mass_mₑ": 1.0, "electron_masses_by_direction_mₑ": {"in the ab plane": 1.2, "along c": 0.77}, "electron_density_of_states_mass_mₑ": 2.7, "effective_density_of_conduction_states_at_300_K_per_cm3": 1.1e+20, "conduction_bottom_at": "zone-boundary point k = (0, 0, 1.5)", "distance_to_the_next_conduction_band_eV": 0.0, "hole_mass_mₑ": 1.1, "hole_masses_by_direction_mₑ": {"in the ab plane": 2.1, "along c": 0.56}, "hole_density_of_states_mass_mₑ": 1.2, "effective_density_of_valence_states_at_300_K_per_cm3": 3.2e+19, "valence_top_at": "zone-boundary point k = (0, 0, 1.5)", "distance_to_the_next_valence_band_eV": 0.14}, "structure": {"cell": {"a": 9.134, "c": 22.757}, "sites": [["K", "9d", 0.5, 0, 0.5], ["Tl", "9e", 0.5, 0, 0], ["Mg", "3b", 0, 0, 0.5], ["Br", "6c", 0, 0, 0.2473], ["Br", "18h", 0.1408, 0.8592, 0.5688]], "relaxed_in": "r²SCAN+rVV10", "starting_structure": "a calculated one from the Alexandria database"}, "ground_state": {"method": "r²SCAN+rVV10", "program": "dft", "energy_above_hull_meV_per_atom": 41, "magnetic_order": "none"}, "run_times": {"this_property": ["r²SCAN+rVV10 single point with band energies, 5 runs (15 atoms, 16 k-points): from 11 s (bands at 17 k-points) to 65 s (bands at 257 k-points) on 16 vCPUs, summing to 2.5 min.", "r²SCAN+rVV10 single point with band energies (15 atoms, 16 k-points, bands at 3 k-points): 12 s on 4 vCPUs (Intel Xeon).", "BoltzTraP2, band interpolation and Boltzmann transport (15 atoms, 6 bands, 354 irreducible k-points): 7 s on 4 vCPUs (AMD EPYC).", "Together these used 42 vCPU-minutes."]}}